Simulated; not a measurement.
{"formula": "Ba3CaSi2", "space_group": "Ibam", "property": "infrared spectrum", "method": {"name": "r²SCAN, from the harmonic vibrations at Γ and the Born charges", "program": "dft", "known_error": "In our tests of r²SCAN on 200 measured infrared and Raman lines of 41 crystals, half of the frequencies were within 1.6% and nine in ten within 7%, soft ones worst, but no intensity was compared with a measurement."}, "notes": ["By symmetry, the optical modes are 4Ag + 6B1g + 4B2g + 4B3g, seen in Raman spectra alone; 3B1u + 5B2u + 5B3u, seen in infrared spectra alone; and 2Au, seen in neither.", "Only a few kinds of bond are examined in naming a mode's motion, so it may also stretch others.", "The lines are at their harmonic, transverse frequencies. Stability away from Γ wasn't calculated. Intensities are areas, averaged over directions and for a mole of the formula as it's written. A relative one has the largest as 100, and is null where symmetry forbids the line. Brackets give the direction of the field that is absorbed. Only the main shares of the kinetic energy are given."], "caution": "Some of these results are doubtful; see the notes after them.", "structure": {"cell": {"a": 7.693, "b": 16.066, "c": 7.276}, "sites": [["Ba", "4a", 0, 0, 0.25], ["Ba", "8j", 0.204, 0.313, 0], ["Ca", "4b", 0.5, 0, 0.25], ["Si", "8j", 0.2225, 0.6131, 0]], "relaxed_in": "r²SCAN", "starting_structure": "a calculated one from the Alexandria database"}, "values": {"infrared_active_lines": 13, "strongest_line_cm-1": null}, "ground_state": {"method": "r²SCAN", "program": "dft", "energy_above_hull_meV_per_atom": 44, "magnetic_order": "none"}, "notes_on_the_results": {"notes": ["In r²SCAN the least direct gap is only 0.15 eV, under our limit of 0.3 eV, below which the response to a field may not be converged. So the spectrum's numbers are only as calculated, and none but the number of lines counts as a value.", "The second strongest line, at 183 cm⁻¹, is 85% as strong as the strongest, so a small error could make them change places.", "The Born charges, as means over directions and each element's atoms, are 2.11 for Ba, 1.80 for Ca and −4.07 for Si. A line's dipole needn't follow from the mean Born charges, since their principal values run from 0.97 to 3.05 for Ba.", "The highest longitudinal wave lies at 247 cm⁻¹.", "The remaining notes are on the crystal's structure and ground state.", "In r²SCAN, a gap as narrow as this crystal's is often half the real one, or less."]}, "run_times": {"this_property": ["r²SCAN DFPT Γ-point phonons, permittivity and Born charges with their ground state (12 atoms, 96 k-points, 384-point k-mesh for the density and further k-points of its own for the field's response): 3.9 min on 16 vCPUs (Intel Xeon).", "r²SCAN DFPT Γ-point phonons with their ground state (12 atoms, 360 k-points): 2.2 min on 16 vCPUs (Intel Xeon).", "Together these used 97 vCPU-minutes."]}}